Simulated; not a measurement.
{"formula": "CeNi2Al3", "space_group": "P6/mmm", "property": "electric field gradients and quadrupole couplings", "method": {"name": "r²SCAN", "program": "our DFT code", "known_error": "In our tests on 74 crystals, none a known magnet or with a U, 83 quadrupole couplings lay typically 10% from the measured ones, but small ones can be far off, and in four salts with nearly degenerate d orbitals Fe's Mössbauer splittings were mostly 1.6 to 3 times too large."}, "notes": ["The gradients are for atoms at rest. Vzz is the tensor's principal value of largest size. A coupling is the size of eQVzz/h, for the isotope's tabulated quadrupole moment Q (Stone, IAEA, INDC(NDS)-0833, 2021).", "Spin–orbit coupling is left out, which can move the gradients at and beside Ce. In our tests it moved some heavy elements' by next to nothing, and Bi's in Bi₂Se₃ by over half.", "The gradient at Ni is less sure than the known error says. In our repeats of gradients over 0.3 × 10²¹ V/m² that passed our other checks, our DFT code's and VASP's sizes differed by over a quarter at 17 of 48 sites of Ni and 12 of 44 of Ir, against 4% of all others.", "The gradients are those of the magnetic state, whose order, uneven filling of the orbitals or slight distortion can give a site a gradient or an asymmetry that the structure's symmetry forbids. Where it makes a site's atoms differ, the largest is given. An NQR line leaves out the hyperfine field of that order, which would split it.", "The remaining notes are on the crystal's structure and ground state.", "r²SCAN leaves the 4f electron of trivalent Ce at the Fermi level, which can make an insulator a metal. A partly filled 4f shell has several states in r²SCAN, and a calculation can end in one that is up to 0.1 eV per atom above the lowest.", "r²SCAN can give a metal moments that are too large, or that the real one lacks, and can choose the wrong order."], "caution": "Some of these results are doubtful; see the notes after them.", "values": {"sites": {"Ce": {"Vzz_1e21_V_per_m2": null}, "Ni": {"Vzz_1e21_V_per_m2": -0.49, "asymmetry": 0.06, "isotope": "61Ni", "quadrupole_coupling_size_MHz": 1.93, "highest_NQR_line_MHz": 0.965}, "Al": {"Vzz_1e21_V_per_m2": -1.54, "asymmetry": 0.22, "Vzz_axis": "along c", "isotope": "27Al", "quadrupole_coupling_size_MHz": 5.46, "highest_NQR_line_MHz": 1.62}}}, "structure": {"cell": {"a": 5.267, "c": 4.023}, "sites": [["Ce", "1a", 0, 0, 0], ["Ni", "2c", "1/3", "2/3", 0], ["Al", "3g", 0.5, 0, 0.5]], "relaxed_in": "r²SCAN", "starting_structure": "a calculated one from the Materials Project"}, "ground_state": {"method": "r²SCAN", "program": "our DFT code", "energy_above_hull_meV_per_atom": 13, "magnetic_order": "antiferromagnetic"}, "notes_on_the_results": {"notes": ["In 10²¹ V/m², Vzz comes out as −5.12 (asymmetry 0.57) at Ce. That isn't given as a value, since the f shell may be partly filled, and this calculation can't be relied on for which of its orbitals are filled.", "By Löwdin's projections, Al's p orbital along the axis of Vzz holds 0.92 electrons, and the two across it 0.76 each on average. These counts move charge from anions to cations, so they compare only between sites with like neighbours, and to about 0.03 electron. In our tests an imbalance of under 0.2 electron followed the gradient poorly.", "At Ni, a coarser mesh of k-points may change the gradient by up to a quarter, or by 0.04 × 10²¹ V/m² where it is small.", "The remaining notes are on the crystal's structure and ground state.", "The crystal lies 13 meV per atom above another structure of this formula, one built by analogy with a form of LaNi₂Al₃, in space group Cmcm."]}, "run_times": {"this_property": ["Our DFT code, r²SCAN single point with electric field gradients, 2 runs (12 atoms, spin-polarised): 75 s (432 k-points) and 99 s (960 k-points) on 16 vCPUs (AMD EPYC).", "Our DFT code, r²SCAN single point (12 atoms, 600 k-points, spin-polarised): 2.4 min on 16 vCPUs (AMD EPYC).", "Together these used 85 vCPU-minutes."]}}